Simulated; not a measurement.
{"formula": "Cs2BaSn2Se4", "space_group": "C2/m", "property": "electric field gradients and quadrupole couplings", "method": {"name": "r²SCAN+rVV10", "program": "dft", "known_error": "In our tests on 74 crystals, 83 quadrupole couplings of various elements lay typically 10% from the measured ones, and within 25% four times in five, though small ones can be far off."}, "notes": ["The gradients are for atoms at rest. Vzz is the tensor's principal value of largest size. A coupling is the size of eQVzz/h, for the isotope's tabulated quadrupole moment Q (Stone, IAEA, INDC(NDS)-0833, 2021). A site's number counts its element's sites in the structure's order.", "Spin–orbit coupling is left out, which can move the gradients at and beside Sn. In our tests it moved some heavy elements' by next to nothing, and Bi's in Bi₂Se₃ by over half."], "caution": "Some of these results are doubtful; see the notes after them.", "structure": {"cell": {"a": 18.639, "b": 4.282, "c": 9.143, "beta": 118.42}, "sites": [["Cs", "4i", 0.1165, 0, 0.54], ["Ba", "2a", 0, 0, 0], ["Sn", "4i", 0.3014, 0, 0.9501], ["Se", "4i", 0.1929, 0, 0.243], ["Se", "4i", 0.449, 0, 0.2055]], "relaxed_in": "r²SCAN+rVV10", "starting_structure": "a calculated one from the Alexandria database"}, "values": {"sites": {"Cs": {"Vzz_1e21_V_per_m2": -5.27, "asymmetry": 0.84, "isotope": "133Cs", "quadrupole_coupling_size_MHz": 0.437, "highest_NQR_line_MHz": 0.087}, "Ba": {"Vzz_1e21_V_per_m2": -8.32, "asymmetry": 0.3, "Vzz_axis": "at 42° to its shortest bond (to Se)", "isotope": "137Ba", "quadrupole_coupling_size_MHz": 47.5, "highest_NQR_line_MHz": 24.1}, "Sn": {"Vzz_1e21_V_per_m2": -12.3, "asymmetry": 0.15}, "Se1": {"Vzz_1e21_V_per_m2": -19.3, "asymmetry": 0.8}, "Se2": {"Vzz_1e21_V_per_m2": 25.6, "asymmetry": 0.25}}}, "ground_state": {"method": "r²SCAN+rVV10", "program": "dft", "energy_above_hull_meV_per_atom": 30, "magnetic_order": "none"}, "notes_on_the_results": {"notes": ["Where the asymmetry is near 1, Vzz's sign and axis say little.", "The remaining notes are on the crystal's structure and ground state.", "At its size, the gap in r²SCAN+rVV10 is typically 20 to 40% too narrow, by our tests, and can be under half the real one."]}, "run_times": {"this_property": ["r²SCAN+rVV10 single point with electric field gradients (9 atoms, 135 k-points): 18 s on 16 vCPUs (Intel Xeon)."]}}